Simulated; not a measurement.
{"formula": "As2Se3", "space_group": "C2/m", "property": "a dopant's or impurity's charge states, levels and formation energy", "of": {"defect": "Ga on As's site", "site": ["As", "4i", 0.2954, 0, 0.8623]}, "series": ["Guests on As's site in As2Se3 (C2/m)", "Ga on As's site in different crystals"], "results": {"r²SCAN+rVV10": {"method": {"name": "r²SCAN+rVV10 supercell at one k-point, searched from several starting structures in PBEsol, corrected for its size, and set against HSE06's band edges, with the energies of the states that are stable or nearly so from a larger supercell of 100 atoms at four k-points", "program": "VASP 6.6.1 for the supercells and the alignment of the band edges, and our DFT code for the host's permittivities, gap in HSE06 and competing phases, with our own scripts for the search, the relaxations and the size correction", "known_error": "As it's run here, against 16 measured levels of s and p elements on a site (12 in Si or Ge), this method was 0.09 eV off on average, or 7% of the gap (34% at worst), where guessing mid-gap is 31% off. That passed our mark. It gave no value for 2 more. For impurities of all sorts it missed our pass mark in Ge, since it lacked over a fifth of the levels and it often mistook the change from one guest to another: 29 levels were 24% of the gap off on average, and mostly too high. The tests of the method as it's run here weren't blind: the calculation, and our rules for which values count, were refined after results on those cases had been seen, though nothing was fitted to them. Formation energies were checked only for 8 interstitial 3d metals in Si, and were 0.43 eV (16%) from measured ones on average, and mostly too low.", "formation_energies": "They are VASP's, all lowered by 0.02 eV, which is our DFT code's difference from it on single points at a charge of 0, each with its own elements. That is because VASP's PAW files here are lighter."}, "values": {"host_band_gap_in_HSE06_eV": 1.06, "stable_charges": [0, -2], "further_charges_may_be_stable": true, "transition_levels": [{"charges": "0/-2", "above_valence_band_eV": 0.95, "below_conduction_band_eV": 0.11}], "formation_energy_with_fermi_level_at_valence_band_top_eV": {"0": 0.32, "-2": 2.22}, "formation_energy_with_fermi_level_in_mid_gap_eV": 0.32, "growth_for_these_energies": {"favours_the_defect": "most", "chemical_potentials_from_elements_at_0_K_eV": {"Ga": -1.43, "As": 0.0}, "in_equilibrium_with": ["solid Ga₂Se₃ from the Materials Project"]}}, "bader_charges": {"method": "Bader's partition of r²SCAN+rVV10's density in our DFT code, on VASP's structures and spins, in units of e. They are usually much smaller than formal charges.", "by_the_cell's_charge": {"0": {"guest": 1.14, "atom_that_it_replaces": 0.66, "nearest_neighbours": [{"element": "Se", "count": 6, "mean_charge": -0.49, "in_the_perfect_crystal": -0.4}]}, "−2": {"guest": 1.05, "atom_that_it_replaces": 0.66, "nearest_neighbours": [{"element": "Se", "count": 4, "mean_charge": -0.53, "in_the_perfect_crystal": -0.39}]}}}, "second_code": {"method": "Our DFT code repeated the stable states in r²SCAN+rVV10 as single points on VASP's structures and spins, with its own PAW files and its own energies of the elements. It then searched each for a lower electronic state, with the spin free and the atoms held. The structures, the band edges, any change in a larger supercell and any hydrogen-like estimate are taken from the first calculation, so those aren't checked.", "formation_energy_from_the_elements_in_mid_gap": {"VASP_eV": -1.08, "dft_eV": -1.11, "difference_as_percent": -2.0}, "search_by_charge": {"0": "It found no state more than 0.05 eV lower.", "−2": "It found no state more than 0.05 eV lower."}}}, "HSE06": {"method": {"name": "HSE06 supercell at one k-point, with the atoms relaxed from where r²SCAN+rVV10 left them after a search in PBEsol, and corrected for its size, with r²SCAN+rVV10's changes of energy in a larger supercell of 100 atoms at four k-points", "program": "Our DFT code, after the semilocal runs in VASP 6.6.1, with our own scripts for the search, the relaxations and the size correction", "known_error": "As it's run here, against 18 measured levels of s and p elements on a site (13 in Si or Ge), this method was 0.08 eV off on average, or 9% of the gap (36% at worst), and mostly too high, where guessing mid-gap is 32% off. That passed our mark. For impurities of all sorts it missed our pass mark in Ge, since it lacked over a fifth of the levels and it often mistook the change from one guest to another: 30 levels were 24% of the gap off on average, and mostly too high. The tests of the method as it's run here weren't blind: the calculation, and our rules for which values count, were refined after results on those cases had been seen, though nothing was fitted to them."}, "values": {"stable_charges": null, "transition_levels": null}}, "DD-RSH-CAM": {"method": {"name": "DD-RSH-CAM supercell at one k-point, with the atoms relaxed from where r²SCAN+rVV10 left them after a search in PBEsol, and corrected for its size, with r²SCAN+rVV10's changes of energy in a larger supercell of 100 atoms at four k-points", "program": "Our DFT code, after the semilocal runs in VASP 6.6.1, with our own scripts for the search, the relaxations and the size correction", "known_error": "As it's run here, against 16 measured levels of s and p elements on a site (13 in Si or Ge), this method was 0.10 eV off on average, or 10% of the gap (42% at worst), and mostly too high, where guessing mid-gap is 31% off. That passed our mark. It gave no value for 2 more. For impurities of all sorts it missed our pass mark in Ge, since it lacked over a fifth of the levels and it often mistook the change from one guest to another: 30 levels were 23% of the gap off on average, and mostly too high. The tests of the method as it's run here weren't blind: the calculation, and our rules for which values count, were refined after results on those cases had been seen, though nothing was fitted to them."}, "values": {"host_band_gap_eV": 0.94, "stable_charges": [0], "further_charges_may_be_stable": true, "transition_levels": []}}}, "formation_energy_from_the_elements_in_mid_gap": {"about": "The guest comes from its element at 0 K, and any atom that it replaces returns to its own, so no compound limits their chemical potentials. The Fermi level is in the middle of HSE06's gap, and each method has its own lowest charge there. The elements have r²SCAN's structures and magnetic orders in each method, but for weak moments and moves worth under 0.05 eV, and any change that r²SCAN found in a larger supercell is added in each. Unless it's noted otherwise, the r²SCAN and rev-vdW-DF2 values are VASP's, shifted by our DFT code's difference from it on single points in r²SCAN. The HSE06 value comes from the same code and supercells as its levels, with no dispersion forces. The rev-vdW-DF2 value comes from single points in VASP on r²SCAN's structures and spins, at each charge within 0.5 eV of the lowest in r²SCAN. HSE06's and rev-vdW-DF2's formation energies haven't been checked against measurements.", "r²SCAN+rVV10": {"program": "VASP, shifted towards our DFT code", "charge": 0, "energy_eV": -1.11}, "HSE06": {"no_value": "It isn't settled in this method."}, "rev-vdW-DF2": {"program": "VASP, shifted towards our DFT code", "charge": 0, "energy_eV": -0.73}, "agreement": {"on_the_sign": "they agree", "spread_eV": 0.38, "spread_as_percent_of_the_mean_size": 41}}, "explaining_quantities": {"about": "These are for the first supercell, and the charges that came out stable, except those whose energy is only an estimate. Each functional relaxes from the last one's structure, and stops once it's predicted to gain under 8 meV more (16 in r²SCAN, after its first step), so distances may be a few hundredths of an Å off its own minimum, or still the last one's. One k-point can split bonds that should be equal, by as much as 6% for a soft centre in a narrow gap, and so a splitting of that size doesn't show a real distortion. A guest's move off its site may be false too. Orbitals are Kohn–Sham ones at the supercell's one k-point, which misses the band edges, and count from that functional's own valence-band top with no correction for the cell's charge, so they aren't transition levels. The nearest atoms needn't all be bonded.", "host_band_edges_on_r²SCAN+rVV10's_structure_with_the_mean_potentials_aligned": {"r²SCAN+rVV10": {"valence_band_top_eV": 0.0, "conduction_band_bottom_eV": 0.74}, "HSE06": {"valence_band_top_eV": -0.15, "conduction_band_bottom_eV": 0.91}}, "host_static_permittivity_in_r²SCAN_principal_values": [13.2, 77.5, 100.7], "r²SCAN+rVV10": {"moments_and_shares": "within VASP's atomic spheres", "nearest_atoms_of_the_replaced_atom_Å": {"Se": [2.53, 2.61, 2.61, 2.76, 2.76, 2.83]}, "by_charge": {"0": {"nearest_atoms_Å": {"Se": [2.5, 2.57, 2.57, 2.65, 2.66, 2.66]}, "guest_off_its_site_Å": 0.04, "largest_move_of_a_host_atom_Å": 0.18, "the_cell's_moment_μB": 0, "highest_filled_orbital": {"eV": -0.12, "percent_on_the_guest": 0}, "lowest_empty_orbital": {"eV": 0.95, "percent_on_the_guest": 4}}, "-2": {"nearest_atoms_Å": {"Se": [2.43, 2.44, 2.46, 2.46, 3.32]}, "guest_off_its_site_Å": 0.6, "largest_move_of_a_host_atom_Å": 0.77, "the_cell's_moment_μB": 0, "highest_filled_orbital": {"eV": 0.19, "percent_on_the_guest": 1}, "lowest_empty_orbital": {"eV": 1.13, "percent_on_the_guest": 2}}}}, "DD-RSH-CAM": {"moments_and_shares": "Hirshfeld's and Voronoi's, in our DFT code", "nearest_atoms_of_the_replaced_atom_Å": {"Se": [2.52, 2.6, 2.6, 2.76, 2.76, 2.82]}, "by_charge": {"0": {"nearest_atoms_Å": {"Se": [2.53, 2.58, 2.59, 2.65, 2.67, 2.67]}, "guest_off_its_site_Å": 0.05, "largest_move_of_a_host_atom_Å": 0.17, "the_cell's_moment_μB": 0, "highest_filled_orbital": {"eV": -0.14, "percent_on_the_guest": 0}, "lowest_empty_orbital": {"eV": 1.22, "percent_on_the_guest": 2}}}}}, "structure": {"host": {"relaxed_in": "r²SCAN+rVV10", "relaxed_by": "our DFT code", "cell": {"a": 13.681, "b": 3.733, "c": 9.505, "beta": 94.74}, "sites": [["As", "4i", 0.1153, 0, 0.4327], ["As", "4i", 0.2954, 0, 0.8623], ["Se", "4i", 0.131, 0, 0.966], ["Se", "4i", 0.2728, 0, 0.3345], ["Se", "4i", 0.4666, 0, 0.7111]], "starting_structure": "a measured one from the Crystallography Open Database"}, "defect_in_r²SCAN+rVV10": {"supercell_vectors_Å": [[-0.808, 0.0, 9.471], [6.841, -9.333, 0.016], [6.841, 9.333, 0.016]], "the_16_nearest_atoms_from_the_guest_by_charge_Å": {"0": [["Se", -2.28, 0.0, 1.04], ["Se", 0.9, -1.82, 1.58], ["Se", 0.9, 1.82, 1.58], ["Se", -0.71, 1.81, -1.8], ["Se", -0.71, -1.82, -1.8], ["Se", 2.31, 0.0, -1.32], ["As", -1.41, -1.85, 2.62], ["As", -1.41, 1.85, 2.62], ["As", 1.49, 1.88, -2.77], ["As", 1.49, -1.88, -2.77], ["As", 0.06, -3.74, 0.04], ["As", 0.06, 3.74, 0.04], ["Se", -2.28, 3.72, 1.02], ["Se", -2.28, -3.72, 1.02], ["Se", -0.67, 0.0, 4.54], ["As", -2.11, 0.0, -4.09]], "-2": [["Se", 0.56, -2.01, 1.24], ["Se", 0.56, 1.98, 1.32], ["Se", -2.4, 0.01, 0.52], ["Se", 1.71, -0.03, -1.77], ["Se", -1.63, 1.84, -2.21], ["Se", -1.28, -1.98, -2.33], ["As", -1.82, -1.97, 2.12], ["As", -1.78, 1.84, 2.33], ["As", -0.51, 3.77, -0.43], ["As", 0.92, -2.0, -3.22], ["As", -0.5, -3.93, -0.4], ["As", 1.0, 1.88, -3.47], ["Se", -0.94, -0.06, 4.19], ["Se", 2.37, 0.02, 3.59], ["Se", 4.02, 1.81, 0.73], ["Se", 4.02, -2.0, 0.64]]}}}, "notes": {"on all the methods": ["Charges from 0 to −2 were calculated, in a supercell of 50 atoms whose images lie 9.5 Å apart. There, at one mean-value k-point, away from Γ, VASP relaxed 48 defect structures with PBEsol, and then, with r²SCAN+rVV10, the best at each charge that the defect held. A relaxation stops, often at its first step in the second functional, once it is predicted to gain under 4 meV more in the first or 8 meV in the second (16 after its first step), and that gain is counted. One that runs out of steps may have up to 50 meV left. The size correction (after Kumagai and Oba) uses a static permittivity of 13 to 101 by axis. Of the structures in PBEsol, 16 began from random distortions on the reported site, at charges of 0 and −2, and one of these came to no usable end. Where PBEsol left other forms near the best there, the lowest few were relaxed in r²SCAN+rVV10 too. Last, one in PBEsol began from the best structure of a nearby charge. That stage, with its finds carried to nearby charges, lowered the first supercell's own state by 0.55 eV at −2. Since the first supercell's size can decide between close structures, three more of them, at charges of 0 and −2, were relaxed in r²SCAN+rVV10 in a larger one too. No clearly lower state came of that. Each of two sites of As had its own search through the charges. The numbers here are for the site As2, on which the defect costs least in r²SCAN+rVV10, to within 0.05 eV, at a charge of 0.", "An element's sites are numbered in the order in which the structure lists them.", "Every value leaves out spin–orbit coupling, which in r²SCAN+rVV10 hardly changes the host's gap.", "The host was relaxed with its symmetry kept. On a coarser k-mesh that both codes took, VASP's gap with the supercell's PAW files differs from our DFT code's in HSE06 by −0.013 eV (−1.2%), and in DD-RSH-CAM by +0.009 eV (+0.9%).", "DD-RSH-CAM's share of exact exchange comes from the electronic permittivity in r²SCAN, and wasn't made self-consistent. Fitted to the screening in the random-phase approximation on r²SCAN's bands, its inverse range is 1.22 Å⁻¹.", "The search can still miss a lower structure. In 91 settled defects of a random sample, twelve further random starting structures at each charge that they held lowered the least energy at some Fermi level by over 0.1 eV in 11, in r²SCAN's first supercell. The median of those falls was 0.4 eV (17% of the gap), and the largest 1.9 eV. Counting unstable charges too, 27 of 424 states fell by over 0.1 eV. This record's values include no such further random structures.", "To scale any error here, 0.1 eV is 9.4% of this crystal's gap in HSE06. The tests and other runs of ours that the methods' notes cite mostly used earlier builds of the programs."], "on r²SCAN+rVV10": ["Aligned by the mean electrostatic potential, HSE06's valence-band top lies 0.15 eV below r²SCAN+rVV10's, and its conduction-band bottom 0.17 eV above r²SCAN+rVV10's, whose gap is 0.74 eV with the supercell's settings. Unless it is said below, a deep level stays put while those edges move, so its depth changes by that edge's shift.", "With r²SCAN+rVV10, VASP also relaxed the states that are stable or nearly so in a larger supercell, of 100 atoms whose images lie 13.7 Å apart, and corrected them likewise. That changed their energies by +0.07 eV at 0 and +0.15 eV at −2. In that cell they and the perfect crystal were last relaxed with four k-points in place of one, which by itself changed their energies by up to 0.06 eV. The results include those changes, while the structures are the first cell's. Any other charge takes the change of the nearest one that was repeated. Counting from the valence-band top, the first cell alone gave (0/−2) unsettled at 0.91 eV.", "The level (0/−2) is where those two charges cross, but the charge −1 may be stable between them, since no sure result came of the search for a distortion that traps its hole. The charge of 0 may not be stable at all, since the state at a charge of −1 may lie lower.", "At a charge of 0, it has 6 Se at 2.50 to 2.66 Å, where As had 6 Se at 2.53 to 2.85 Å.", "No run was made at a positive charge, since the search stops where PBEsol shows no level of the defect's own for more holes, so such a state isn't ruled out. No sure result came of the search for a distortion that traps a hole at a charge of −2, so a lower state at a charge of −1 may have been missed.", "The levels on the other site are only for information, and are from r²SCAN+rVV10's energies in the first supercell, counted from HSE06's valence-band top. On As1 it costs 0.49 eV more in mid-gap, and has (0/−2) at 0.55 eV.", "These further numbers aren't settled. A state at a charge of −1 isn't counted, since some of the charge is in a band. If it is counted, then by r²SCAN+rVV10's own states, at 0, −1 and −2, the metastable (−1/−2) lies 0.38 eV below the conduction-band bottom. A carrier in a wide orbital is counted from its band edge there, and moves with it from r²SCAN to HSE06. The energy of so spread an electron depends on the cell. At its one k-point, the perfect crystal's lowest empty level lies 0.26 eV above the conduction-band bottom.", "The level (0/−2) lies inside r²SCAN's own conduction band, and would leave the gap if it moved with that edge to HSE06's. The level (0/−2) lies so near the conduction-band bottom that the charge −2 may not be stable.", "The chemical potentials rest on energies at 0 K in r²SCAN+rVV10, by our DFT code, of the elements, the host and any competing phases, each relaxed within its symmetry and searched for lower magnetic states in small cells. Those phases were picked from lists of known and predicted crystals by earlier calculations and learned potentials' estimates, so one may have been missed. Unmeasured cells that seem to be only the host with a little of the guest weren't counted.", "The formation energy depends only on the difference between the two chemical potentials, and other pairs may give the same.", "Only the nearest neighbours are listed, so longer bonds may be left out."], "on HSE06": ["Our DFT code then relaxed the perfect cell and two of the defect's structures in HSE06, on the same lattice but without dispersion forces. The perfect cell's atoms moved by up to 0.03 Å, which gained 0.09 eV, and the defect's structures were given the same moves beforehand. The valence-band top and the gap of 1.02 eV are HSE06's by our DFT code for the crystal's own cell, whose atoms were relaxed likewise, but on a k-mesh and with its symmetry kept. That narrowed the gap by 0.04 eV.", "At each structure's end our DFT code searched for a lower electronic state, with the net spin free. The atoms were held in that search, so it can miss a state that is lower only once they have moved. For the states that count it found none more than 0.03 eV lower.", "With r²SCAN+rVV10, VASP also relaxed the states that are stable or nearly so in a larger supercell, of 100 atoms whose images lie 13.7 Å apart, and corrected them likewise. That changed their energies by +0.07 eV at 0 and +0.15 eV at −2. In that cell they and the perfect crystal were last relaxed with four k-points in place of one, which by itself changed their energies by up to 0.06 eV. HSE06 wasn't run in that cell, and its energies at those charges are given the same changes. Any other charge takes the change of the nearest one that was repeated.", "Its levels in HSE06 aren't settled, since not every run finished soundly.", "Counting from the valence-band top, the study from r²SCAN+rVV10's energies, in HSE06's gap of 1.06 eV on r²SCAN's structure, has (0/−2) unsettled at 0.95 eV.", "These further numbers aren't settled. A state at a charge of −2 isn't counted, since in the hybrid even the atoms far from the defect moved a long way. If it is counted, then by HSE06's own states, at 0 and −2, (0/−2) lies 0.07 eV below the conduction-band bottom."], "on DD-RSH-CAM": ["Our DFT code then relaxed the perfect cell and two of the defect's structures in DD-RSH-CAM, on the same lattice but without dispersion forces. The perfect cell's atoms moved by up to 0.02 Å, which gained 0.05 eV, and the defect's structures were given the same moves beforehand. The valence-band top and the gap of 0.94 eV are DD-RSH-CAM's by our DFT code for the crystal's own cell, whose atoms were relaxed likewise, but on a k-mesh and with its symmetry kept. That narrowed the gap by 0.02 eV. DD-RSH-CAM's share of exact exchange falls from 100% at short range to 6% at long range, which is the inverse of the crystal's electronic permittivity, and is half way between at 0.4 Å.", "At each structure's end our DFT code searched for a lower electronic state, with the net spin free. The atoms were held in that search, so it can miss a state that is lower only once they have moved. For the states that count it found none more than 0.03 eV lower.", "With r²SCAN+rVV10, VASP also relaxed the states that are stable or nearly so in a larger supercell, of 100 atoms whose images lie 13.7 Å apart, and corrected them likewise. That changed their energies by +0.07 eV at 0 and +0.15 eV at −2. In that cell they and the perfect crystal were last relaxed with four k-points in place of one, which by itself changed their energies by up to 0.06 eV. DD-RSH-CAM wasn't run in that cell, and its energies at those charges are given the same changes. Any other charge takes the change of the nearest one that was repeated.", "The defect is neutral at every Fermi level, with no level found in the gap. No positive state was found to be stable in the gap. No negative state was found to be stable in the gap (though the crossing (0/−2) lies only 0.01 eV inside the conduction band).", "Counting from the valence-band top, the study from r²SCAN+rVV10's energies, in HSE06's gap of 1.1 eV, has (0/−2) unsettled at 0.95 eV.", "At a charge of 0, it has 6 Se at 2.53 to 2.67 Å, where As had 6 Se at 2.52 to 2.84 Å.", "At a charge of −2 it can rearrange, but the best such structure that was found misses being stable by 0.01 eV where it comes nearest: it has 4 Se at 2.43 to 2.46 Å, where As had 6 Se at 2.52 to 2.84 Å (of which 2 Se are now 3.28 Å away), and lies 0.6 Å off the site, and 2 As atoms have moved 0.7 to 0.8 Å towards the defect's site.", "The defect's own relaxation in DD-RSH-CAM gained 0.03 eV at 0 and 0.05 eV at −2.", "No run was made at a positive charge, since the search stops where PBEsol shows no level of the defect's own for more holes, so such a state isn't ruled out. No sure result came of the search for a distortion that traps a hole at a charge of −2, so a lower state at a charge of −1 may have been missed.", "The levels on the other site are only for information, and are from r²SCAN+rVV10's energies in the first supercell, counted from HSE06's valence-band top. On As1 it costs 0.49 eV more in mid-gap, and has (0/−2) at 0.55 eV.", "Only the nearest neighbours are listed, so longer bonds may be left out."]}, "run_times": ["HSE06 single point, with a search for lower states, in our DFT code (50 atoms): 214 s on 8 vCPUs (AMD EPYC).", "HSE06 relaxation, with a search for lower states, in our DFT code, 3 runs (50 atoms): 167 to 988 s each on 8 vCPUs (AMD EPYC, Intel Xeon).", "HSE06 band edges of the host in our DFT code (10 atoms): 22 s on 16 vCPUs (AMD EPYC).", "HSE06 relaxation of the host's own cell in our DFT code (10 atoms): 69 s on 8 vCPUs (AMD EPYC).", "HSE06 band edges of the host in our DFT code (10 atoms): 39 s on 8 vCPUs (AMD EPYC).", "DD-RSH-CAM single point, with a search for lower states, in our DFT code (50 atoms): 234 s on 8 vCPUs (AMD EPYC).", "DD-RSH-CAM relaxation, with a search for lower states, in our DFT code, 3 runs (50 atoms): 208 to 453 s each on 8 vCPUs (AMD EPYC, Intel Xeon).", "DD-RSH-CAM band edges of the host in our DFT code (10 atoms): 30 s on 16 vCPUs (AMD EPYC).", "DD-RSH-CAM relaxation of the host's own cell in our DFT code (10 atoms): 66 s on 8 vCPUs (AMD EPYC).", "DD-RSH-CAM band edges of the host in our DFT code (10 atoms): 181 s on 8 vCPUs (Intel Xeon).", "r²SCAN+rVV10 single point, with a search for lower states, in our DFT code, 3 runs (50 atoms): 59 to 80 s each on 8 vCPUs (AMD EPYC, Intel Xeon).", "r²SCAN+rVV10 single point of a reference in our DFT code, 2 runs (2 to 4 atoms): 4 to 7 s each on 8 vCPUs (AMD EPYC, Intel Xeon)."]}